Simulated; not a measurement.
{"formula": "C5H11IN2OS", "space_group": "P-1", "property": "relaxed structure and formation energy", "method": {"name": "r²SCAN+rVV10", "program": "dft", "known_error": "On molecular and organic crystals with hydrogen in our tests, none with a Hubbard U, it put 14 formation energies 0.1 eV per atom below their measured enthalpies, and made volumes 5% too small, on average. Its competing phases and elements may have used any of our builds. Put on one zero, their energies agreed within 0.13 meV per atom in nine of ten, but about one magnetic run in fifty ended in another state."}, "notes": ["The values with spin–orbit coupling rest on a further run, with no atom moved. All the others leave it out.", "The hull is built from a list of measured and predicted phases of these elements, in the same method. Most of those were relaxed by a learned potential and then loosely by DFT, which in a few left the potential's cell as it was.", "The formation energy leaves out zero-point energy, which matters with so much hydrogen, and in our tests those of compounds rich in N–H bonds lay 0.06 to 0.19 eV per atom below their measured enthalpies.", "The cohesive energy is relative to free atoms, and not to free molecules.", "An organic compound can lie far above the hull and still keep, since its bonds change only over high barriers.", "The groups are judged by their atoms' distances, and leave out bonds to metals.", "A label such as C1 counts that element's sites, in the structure's order.", "The formation energy is relative to graphite, H₂ molecules, O₂ molecules, N₂ molecules, orthorhombic S₈ and solid I₂.", "Our list of phases has no other structure of this formula, so none was compared.", "In a crystal of molecules, the gap in r²SCAN+rVV10 was typically 35 to 45% narrower than by G₀W₀ in our tests."], "values": {"formation_energy_eV_per_atom": -0.276, "energy_above_hull_meV_per_atom": 135, "cohesive_energy_eV_per_atom": 4.14, "band_gap_eV": 3.74, "gap_is_direct": true, "least_direct_gap_eV": 3.74, "density_g_per_cm3": 1.99, "volume_Å3_per_atom": 10.9, "magnetic_order": "none", "formation_energy_with_spin_orbit_eV_per_atom": -0.275, "band_gap_with_spin_orbit_eV": 3.7, "least_direct_gap_with_spin_orbit_eV": 3.7, "covalent_groups_of_non_metals_per_formula_unit": {"C5H9N2S": 1, "H2O": 1}, "dimensions_of_bonding": 0, "is_polar": false, "nearest_neighbours_Å": {"H–O": 0.98, "H–N": 1.02, "C–H": 1.08, "C–N": 1.32, "C–C": 1.35, "C–S": 1.73, "H–I": 2.56}, "neighbours": {"C1": "2 N at 1.32 and 1.34 Å (124° apart) and 1 S at 1.73 Å", "C2": "2 C at 1.35 and 1.48 Å and 1 N at 1.40 Å", "C3": "3 H at 1.09 Å and 1 C at 1.48 Å", "C4": "1 H at 1.08 Å, 1 C at 1.35 Å and 1 S at 1.74 Å (C–C–S 112°)", "C5": "3 H at 1.09 Å and 1 N at 1.46 Å", "H1": "1 N at 1.02 Å, facing 1 I at 2.56 Å (N–H···I 163°)", "H2, H3, H5, H6, H7, H8 and H10": "1 C at 1.08 to 1.09 Å", "H4": "1 N at 1.03 Å, facing 1 O at 1.76 Å (N–H···O 170°)", "H9 and H11": "1 O at 0.98 Å, facing 1 I at 2.56 to 2.58 Å (O–H···I 170 to 174°)", "O": "2 H at 0.98 Å (106° apart)", "N1": "2 H at 1.02 and 1.03 Å (118° apart) and 1 C at 1.32 Å", "N2": "3 C (1 at 1.34, 1 at 1.40 and 1 at 1.46 Å)", "S": "2 C at 1.73 and 1.74 Å (90° apart)", "I": "3 H (2 at 2.56 and 1 at 2.58 Å)"}, "lowest_mixture_of_other_formulas": [{"formula": "NH4I", "space_group": "P4/nmm", "share_of_atoms": 0.286, "formation_energy_eV_per_atom": -0.499, "structure_is_from": "the Materials Project"}, {"formula": "C", "share_of_atoms": 0.226}, {"formula": "(NH4)2S", "space_group": "Fm-3m", "share_of_atoms": 0.196, "formation_energy_eV_per_atom": -0.377, "structure_is_from": "OQMD"}, {"formula": "H2O", "space_group": "R-3", "share_of_atoms": 0.143, "formation_energy_eV_per_atom": -1.067, "structure_is_from": "the Materials Project"}, {"formula": "(NH4)2S5", "space_group": "P2_1/c", "share_of_atoms": 0.089, "formation_energy_eV_per_atom": -0.3, "structure_is_from": "the Materials Project"}, {"formula": "CH4", "space_group": "I-43m", "share_of_atoms": 0.059, "formation_energy_eV_per_atom": -0.258, "structure_is_from": "the Materials Project"}], "energy_above_that_mixture_meV_per_atom": 135}, "structure": {"cell": {"a": 7.274, "b": 8.585, "c": 8.257, "alpha": 114.15, "beta": 89.94, "gamma": 102.24}, "sites": [["C", "2i", -0.0033, 0.244, 0.4705], ["C", "2i", 0.0284, 0.0247, 0.7657], ["C", "2i", 0.133, 0.2048, 0.8852], ["C", "2i", 0.1488, 0.0567, 0.2246], ["C", "2i", 0.3047, 0.9649, 0.5807], ["H", "2i", 0.0425, 0.4796, 0.679], ["H", "2i", 0.0416, 0.2668, 0.9844], ["H", "2i", 0.1775, 0.2859, 0.8125], ["H", "2i", 0.1893, 0.6466, 0.3481], ["H", "2i", 0.2458, 0.0034, 0.1294], ["H", "2i", 0.2603, 0.2027, 0.9542], ["H", "2i", 0.3008, 0.9402, 0.4401], ["H", "2i", 0.3652, 0.1031, 0.6618], ["H", "2i", 0.3817, 0.6384, 0.1221], ["H", "2i", 0.3902, 0.8854, 0.606], ["H", "2i", 0.4592, 0.543, 0.222], ["O", "2i", 0.397, 0.6381, 0.2394], ["N", "2i", 0.0571, 0.6325, 0.3931], ["N", "2i", 0.113, 0.9169, 0.624], ["S", "2i", 0.2148, 0.2695, 0.3893], ["I", "2i", 0.3528, 0.6955, 0.8432]], "relaxed_in": "r²SCAN+rVV10", "before_relaxation": {"source": "a measured one from the Crystallography Open Database", "space_group": "P-1", "cell": {"a": 7.053, "b": 8.5, "c": 8.696, "alpha": 114.89, "beta": 91.95, "gamma": 99.01}, "sites": [["C", "2i", 0.0077, 0.2403, 0.4631], ["C", "2i", 0.015, 0.0249, 0.774], ["C", "2i", 0.1201, 0.2046, 0.8949], ["C", "2i", 0.1615, 0.0565, 0.2188], ["C", "2i", 0.297, 0.9673, 0.5937], ["H", "2i", 0.0311, 0.4619, 0.657], ["H", "2i", 0.045, 0.2552, 0.9873], ["H", "2i", 0.1404, 0.2783, 0.8361], ["H", "2i", 0.1562, 0.6586, 0.3663], ["H", "2i", 0.2401, 0.0101, 0.1313], ["H", "2i", 0.2426, 0.1957, 0.939], ["H", "2i", 0.2914, 0.954, 0.4784], ["H", "2i", 0.3501, 0.0878, 0.6703], ["H", "2i", 0.3579, 0.6465, 0.1384], ["H", "2i", 0.3774, 0.8916, 0.6071], ["H", "2i", 0.4377, 0.5878, 0.216], ["O", "2i", 0.3733, 0.645, 0.2259], ["N", "2i", 0.0453, 0.6379, 0.3994], ["N", "2i", 0.1014, 0.9189, 0.6327], ["S", "2i", 0.2261, 0.2679, 0.3841], ["I", "2i", 0.3535, 0.6884, 0.8368]]}}, "measured": ["The calculation began from the structure of COD 7028684 (Biesiada et al., Dalton transactions, 2014, doi:10.1039/c3dt53302f)."], "notes_on_the_results": {"notes": ["DFT reaches this structure both by itself and after a learned potential has taken the relaxation's first steps. No distortion of lower symmetry was looked for, except any that an order of spins or orbitals brings, so the crystal may be unstable against one.", "The strongest bonds, judged by their lengths, form separate C₅H₉N₂S and H₂O groups and single I atoms, and the shortest contact between those is H–O at 1.76 Å. Between atoms other than H it is O–N at 2.78 Å.", "No moments survive from a start with parallel spins.", "The band gap is direct, at the zone-boundary point k = (0, 0.5, 0). Here k is in the reciprocal axes of the conventional cell."]}, "run_times": {"relaxation_and_ground_state": ["The learned potential PET-MAD, first guess at the structure, which DFT may not use (42 atoms): 22 s on 4 vCPUs (AMD EPYC).", "r²SCAN+rVV10 single point, 3 runs (42 atoms): from 7 s (18 k-points) to 17 s (24 k-points, spin-polarised) on 16 vCPUs, summing to 37 s.", "r²SCAN+rVV10 relaxation, 4 runs (42 atoms): from 17 s (96 k-points, 2 steps) to 51 s (36 k-points, 16 steps) on 16 vCPUs (AMD EPYC), summing to 2.1 min.", "r²SCAN+rVV10 single point with band energies, 2 runs (42 atoms, 36 k-points): 13 s (bands at 30 k-points) and 21 s (bands at 92 k-points) on 16 vCPUs (AMD EPYC).", "r²SCAN+rVV10+SOC single point with band energies (42 atoms, 18 k-points, bands at 12 k-points): 20 s on 16 vCPUs (AMD EPYC).", "Together these used 60 vCPU-minutes."]}}